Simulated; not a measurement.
{"formula": "Sr2EuOsO6", "space_group": "P2_1/c", "property": "relaxed structure and formation energy", "method": {"name": "r²SCAN", "program": "dft", "known_error": "On oxides and halides in our tests, it missed measured formation enthalpies by 0.07 eV per atom and volumes by 1% on average. Its competing phases and elements may have used any of our builds. Put on one zero, their energies agreed within 0.13 meV per atom in nine of ten, but about one magnetic run in fifty ended in another state."}, "notes": ["A learned potential took the relaxation's first steps, and DFT finished it. No distortion of lower symmetry was looked for, except any that an order of spins or orbitals brings, so the crystal may be unstable against one.", "The values with spin–orbit coupling rest on a further run, with no atom moved and the spins started along c. All the others leave it out.", "The hull is built from a list of measured and predicted phases of these elements, in the same method. Most of those were relaxed by a learned potential and then loosely by DFT, which in a few left the potential's cell as it was.", "In our tests the cohesive energies of 22 transition metals missed by 0.4 eV per atom on average, and a compound carries its elements' errors in proportion.", "A label such as O1 counts that element's sites, in the structure's order.", "Our list of phases has no other structure of this formula, so none was compared.", "r²SCAN puts Eu's filled 4f levels too high, which narrows the gap of a compound of divalent Eu or closes it, and its volume can be 5% too small. It also binds trivalent Eu too weakly, by about 0.6 eV for each Eu atom beyond its usual error, in our test against measurement.", "Its gap is called direct or indirect in the zone of the magnetic cell, which is twice as large as the crystal's primitive cell and folds its bands.", "Beside the open 4f shell of trivalent Ce, Eu or Yb, the gap in r²SCAN usually opens at the 4f levels, and was 4 to 8 times too narrow in our tests on five oxides.", "The magnetic orders were compared without spin–orbit coupling, which is strong on Os, and can change which is lowest.", "r²SCAN can choose the wrong magnetic order, or give one to a crystal that really has none."], "caution": "Some of these results are doubtful; see the notes after them.", "values": {"formation_energy_eV_per_atom": -2.555, "energy_above_hull_meV_per_atom": 0, "cohesive_energy_eV_per_atom": 5.65, "band_gap_eV": 0.09, "gap_is_direct": false, "least_direct_gap_eV": 0.11, "density_g_per_cm3": 7.19, "volume_Å3_per_atom": 14.17, "magnetic_order": "antiferromagnetic", "kind_of_order_is_decided_in_this_method": true, "net_moment_μB_per_formula_unit": 0.0, "formation_energy_with_spin_orbit_eV_per_atom": -2.564, "band_gap_with_spin_orbit_eV": 0.07, "dimensions_of_bonding": 3, "is_polar": false, "nearest_neighbours_Å": {"Os–O": 1.96, "Eu–O": 2.29, "Sr–O": 2.53}, "neighbours": {"Sr": "8 O at 2.53 to 2.94 Å [2 more O at 3.36 to 3.39 Å]", "Eu": "6 O (4 at 2.29 and 2 at 2.30 Å) [EuO₆ octahedron]", "Os": "6 O (4 at 1.96 and 2 at 1.97 Å) [OsO₆ octahedron]", "O1": "1 Os at 1.96 Å, 1 Eu at 2.29 Å and 2 Sr at 2.53 and 2.62 Å", "O2": "1 Os at 1.96 Å, 1 Eu at 2.29 Å and 3 Sr (1 at 2.54, 1 at 2.78 and 1 at 2.94 Å)", "O3": "1 Os at 1.97 Å, 1 Eu at 2.30 Å and 3 Sr (1 at 2.54, 1 at 2.77 and 1 at 2.91 Å)"}, "shortest_distances_of_other_pairs_Å": {"Sr–Os": 3.4, "Sr–Eu": 3.41}, "lowest_mixture_of_other_formulas": [{"formula": "Sr3OsO6", "space_group": "P-1", "share_of_atoms": 0.667, "formation_energy_eV_per_atom": -2.449, "structure_is_by_analogy": true}, {"formula": "Eu2OsO5", "space_group": "I4/m", "share_of_atoms": 0.2, "formation_energy_eV_per_atom": -2.46, "structure_is_by_analogy": true}, {"formula": "Eu2O3", "space_group": "Ia-3", "share_of_atoms": 0.125, "formation_energy_eV_per_atom": -3.137}, {"formula": "Os", "share_of_atoms": 0.008}], "energy_above_that_mixture_meV_per_atom": -38}, "structure": {"cell": {"a": 5.816, "b": 5.904, "c": 10.05, "beta": 124.8}, "sites": [["Sr", "4e", 0.2609, 0.0414, 0.7505], ["Eu", "2a", 0, 0, 0], ["Os", "2d", 0.5, 0, 0.5], ["O", "4e", 0.1881, 0.0248, 0.2709], ["O", "4e", 0.2731, 0.6919, 0.0418], ["O", "4e", 0.3591, 0.23, 0.0465]], "relaxed_in": "r²SCAN", "before_relaxation": {"source": "a guess, made by putting other elements into another crystal's structure, and relaxing or resizing it with learned potentials", "space_group": "P2_1/c", "cell": {"a": 5.834, "b": 5.901, "c": 10.091, "beta": 124.96}, "sites": [["Sr", "4e", 0.2606, 0.0412, 0.7503], ["Eu", "2a", 0, 0, 0], ["Os", "2d", 0.5, 0, 0.5], ["O", "4e", 0.1854, 0.0264, 0.2703], ["O", "4e", 0.2729, 0.6927, 0.0428], ["O", "4e", 0.3589, 0.2292, 0.0474]]}}, "notes_on_the_results": {"notes": ["Through its 8 O, Sr shares faces with 1 Eu and 1 Os, edges with 4 Sr, 2 Eu and 2 Os, and corners with 6 Sr, 1 Eu and 1 Os. Through its 6 O, Eu shares faces with 2 Sr, edges with 4 Sr, and corners with 2 Sr and 6 Os. Through its 6 O, Os shares faces with 2 Sr, edges with 4 Sr, and corners with 2 Sr and 6 Eu.", "The formation energy is relative to fcc Sr (ferromagnetic in r²SCAN, unlike the real metal; the moments lower that metal by about 8 meV per Sr atom), distorted bcc Eu (antiferromagnetic in r²SCAN), hcp Os and O₂ molecules.", "The relaxed crystal is itself among the listed phases, one built by analogy with a form of Sr₂YOsO₆.", "Its Eu has a moment of about 6 μB, which marks it as trivalent, or nearly so. The real trivalent ion has no moment in its ground state, since its orbital moment, which is left out here, cancels its spin. r²SCAN also puts its one empty majority-spin 4f level at or just above the Fermi level, which closes any real gap or makes it far too narrow.", "Spin–orbit coupling changes the gap by at most a third, and on average narrows the direct gaps by under a third of the least one, so the bands are taken not to be inverted by it. Its band edges weren't searched for again with spin–orbit coupling, so its gap with that may be too wide."]}, "run_times": {"relaxation_and_ground_state": ["The learned potential PET-OMat, first guess at the structure, which DFT may not use (20 atoms): 14 s on 4 vCPUs (Intel Xeon).", "r²SCAN single point (20 atoms, 36 k-points, spin-polarised): 58 s on 4 vCPUs (Intel Xeon).", "r²SCAN single point, 28 runs (spin-polarised): from 9 s (20 atoms, 64 k-points, light settings) to 3.9 min (40 atoms, 192 k-points) on 16 vCPUs, summing to 22 min.", "r²SCAN relaxation, 5 runs (spin-polarised): from 22 s (20 atoms, 72 k-points, 5 steps) to 83 s (40 atoms, 80 k-points, 5 steps) on 16 vCPUs, summing to 4.9 min.", "r²SCAN single point with band energies, 4 runs (40 atoms, spin-polarised): from 53 s (48 k-points, bands at 13 k-points) to 4.8 min (192 k-points, bands at 214 k-points) on 16 vCPUs, summing to 12 min.", "r²SCAN+SOC single point with band energies (40 atoms, 48 k-points, bands at 13 k-points): 5.5 min on 16 vCPUs (Intel Xeon).", "Together these used 12 vCPU-hours."]}}